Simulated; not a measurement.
{"formula": "Na4Rh3IrSe8", "space_group": "R-3m", "property": "Bader charges", "method": {"name": "r²SCAN, with Bader's analysis of the density", "program": "our DFT code", "known_error": "In our tests on over 100 crystals, our DFT code's and VASP's mean charges of an element differed by 0.01 e in the median, and by about 0.3 e at most, in perchlorates, where our DFT code's match a calculation with all the electrons."}, "notes": ["A Bader charge is not an oxidation state: in a salt it's usually smaller, and in an alloy it also counts how the atoms share the space.", "Our own script averages the atoms' charges, and gives any maximum of the density on a bond between two like atoms of a non-metal or metalloid to those atoms.", "The values leave out spin–orbit coupling."], "structure": {"cell": {"a": 7.572, "c": 19.723}, "sites": [["Na", "3a", 0, 0, 0], ["Na", "9e", 0.5, 0, 0], ["Rh", "9d", 0.5, 0, 0.5], ["Ir", "3b", 0, 0, 0.5], ["Se", "6c", 0, 0, 0.2307], ["Se", "18h", 0.1666, 0.8334, 0.5636]], "relaxed_in": "r²SCAN", "starting_structure": "a calculated one from the Alexandria database"}, "values": {"mean_charges_e": {"Na": 0.85, "Rh": 0.37, "Ir": 0.29, "Se": -0.6}, "mean_basin_volumes_Å3": {"Na": 9.6, "Rh": 15.9, "Ir": 17.9, "Se": 27.8}}, "ground_state": {"method": "r²SCAN", "program": "our DFT code", "energy_above_hull_meV_per_atom": 22, "magnetic_order": "none"}, "notes_on_the_results": {"notes": ["The remaining notes are on the crystal's structure and ground state.", "At its size, the gap in r²SCAN is typically 20 to 40% too narrow, by our tests, and can be under half the real one."]}, "run_times": {"this_property": ["Our DFT code, r²SCAN single point with Bader charges (16 atoms, 5×5×5 k-mesh): 31 s on 4 vCPUs (Intel Xeon)."]}}